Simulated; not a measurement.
{"material": "amorphous Zn₆₁Sn₃₉ oxide", "family": "amorphous oxide semiconductors", "design": {"base": "Sn", "second": "Zn", "second_percent": 61, "third": null, "third_percent": 0, "fourth": null, "fourth_percent": 0}, "nominal_atomic_percent": {"O": 58.16, "Sn": 16.32, "Zn": 25.52}, "method": "The learned potential PET-MAD-S 1.6 cooled 6 melts of about 98 atoms (starting temperature 3100 to 3700 K) at 68 to 81 K/ps, with its pressure corrected to DFT's, to 45% of their starting temperature, and then to 300 K in a few ps. r²SCAN+rVV10 then relaxed each glass's atoms and volume at 0 K. Springs kept the hot anions from pairing. So fast a quench leaves more disorder than a real glass has, and the composition may really crystallise or unmix. VASP then calculated the cells in r²SCAN+rVV10 at one k-point, without spin. A cell counts as relaxed if no force is over 0.15 eV/Å. A learned potential proposes how the ions follow a strain or a field, and directions in which it slides are pinned. That can leave one cell's modulus a fifth too high. The moduli are Voigt's averages, an upper bound. Neighbours are counted within 1.32 times the cation's usual distance to its three nearest anions, and their means are over the cations. The mean bond length averages each kind of bond's median. The formation energy is from the elements' crystals and molecules, whose runs had their own cutoff and k-meshes, with no correction. The electrons' responses are plain r²SCAN's. ε∞ is from our DFT code, by perturbation theory on a 3×3×3 mesh, with the cells as VASP had relaxed them. The ions' part of κ is VASP's, with Born charges from a finite field at one k-point. The spectrum is VASP's, of independent electrons on a 3×3×3 mesh, with the empty bands raised by HSE06's shift. Tauc's line is fitted where α is 30,000 to 200,000 per cm, and no gap is given where it ends well below the cells' lowest transitions. The index is at 633 nm, from our DFT code's ε∞, with that spectrum's dispersion.", "check_against_measurements": {"summary": "Against measurements on dense films and bulk glasses of oxides and oxynitrides, this method's mean error, and its root-mean-square error in a change, were: density 1% low and 5% (45 cases); Young's modulus 18% low and 21% (29 cases); index 1% high and 3% (34 cases); dielectric constant κ 3% low and 37% (76 cases); Tauc gap 13% low and 23% (31 cases, and 1 with no value). Over amorphous materials of all sorts, they were 1% high and 2% for 50 bond lengths, and 1% high and 13% for 53 coordination numbers. No formation energy or thermal conductivity was compared. Those cases had ε∞ from VASP's finite field at one k-point, so the index and κ with our DFT code's ε∞ haven't been compared with measurements.", "properties": {"density": {"bar": "met", "least_change_taken_as_resolved": "12%"}, "Young's modulus": {"bar": "missed, with an error in a change of 21% (23% among films), against a bar of 11% and 64% for predicting no change", "least_change_taken_as_resolved": "26%"}, "refractive index": {"bar": "missed, with an error in a change of 4.1% among films, against a bar of 3.5% and 19% for predicting no change", "least_change_taken_as_resolved": "7%"}, "dielectric constant κ": {"bar": "missed, with an error in a change of 37% (45% among films), against a bar of 15% and 90% for predicting no change", "least_change_taken_as_resolved": "57%"}, "mean bond length": {"bar": "missed, with an error in a change of 2.7% among films, against a bar of 2% and 22% for predicting no change", "least_change_taken_as_resolved": "4%"}, "mean coordination number": {"bar": "missed, with an error in a change of 13% (15% among films), against a bar of 10% and 69% for predicting no change", "least_change_taken_as_resolved": "17%"}}}, "density_g_per_cm3": {"mean": 6.142, "standard_error": 0.052, "cells": 6}, "youngs_modulus_gpa": {"mean": 111.311, "standard_error": 3.335, "cells": 6}, "refractive_index": {"mean": 2.131, "standard_error": 0.01, "cells": 4}, "static_dielectric_constant": {"mean": 14.174, "standard_error": 0.317, "cells": 4}, "mean_coordination": {"mean": 4.907, "standard_error": 0.04, "cells": 6}, "mean_bond_length_angstrom": {"mean": 2.027, "standard_error": 0.003, "cells": 6}, "formation_energy_ev_per_atom": {"mean": -1.666, "standard_error": 0.006, "cells": 6}, "reuss_lower_bound_on_youngs_modulus_gpa": 105.683, "neighbours": {"O": {"Sn": {"number": 1.608, "median_distance_angstrom": 2.059}, "Zn": {"number": 1.921, "median_distance_angstrom": 2.0}}, "Sn": {"O": {"number": 5.729, "median_distance_angstrom": 2.059}}, "Zn": {"O": {"number": 4.38, "median_distance_angstrom": 2.0}}}, "notes_on_the_results": {"remarks": ["HSE06's highest filled and lowest empty levels at Γ, which may be a defect's, lie 2.49, 1.94, 2.26, 2.29 eV apart in the cells. It puts the six levels on each side of the gap 1.21 eV further apart, on average, than r²SCAN does.", "No Tauc gap is given, since the fitted line ends below the cells' lowest transitions.", "The cells' own indices are 2.125, 2.158, 2.111, 2.130, and those cells' mean density is 6.124 g/cm³."]}, "run_times": ["r²SCAN response to a field in our DFT code, 4 runs (98 atoms): 26 to 34 s each on one H100."]}